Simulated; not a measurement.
{"material": "amorphous Tm₀.₈Ti₀.₂O₁.₆ on GaN", "family": "amorphous insulators on GaN and silicon carbide", "design": {"channel": "GaN", "host": "Tm", "guest": "Ti", "share": 0.2, "nitrogen": 0}, "what": "band alignment of amorphous Tm₀.₈Ti₀.₂O₁.₆ on GaN(0001)", "method": "The line-up is the mean of 10 stacks in r²SCAN, and the insulator's edges are the median of 6 vibrating cells in dielectric-dependent PBE0. All were quenched with the learned potential PET-MAD. The channel's edges are HSE06's, with spin–orbit coupling. The code is our DFT code, but for the channel's lattice and spin–orbit shift and the permittivity, which are VASP's. The interfaces are abrupt, with no interlayer. A stack has a gap if r²SCAN gives it over 0.3 eV at its one k-point. The others are averaged in, and the barriers are unsound if they are the majority. The optical permittivity is from r²SCAN in VASP.", "check_against_measurements": {"summary": "Barriers for holes were compared with 18 photoemission values from three groups, mostly of simple oxides on GaN. A change of insulator within one group's values was 0.63 eV off, against 1.03 eV for predicting no change, but among the metal oxides alone it was hardly better than predicting no change. Barriers for electrons failed the same check (1.6 eV off, no better than no change), and oxynitrides, the interface's own dipole and the other properties are unchecked.", "properties": {"barrier for holes": {"bar": "missed, with an error in a change of 0.63 eV, where 0.5 was allowed and predicting no change gives 1.03", "least_change_taken_as_resolved": "0.65 eV"}}, "failed": {"barrier for electrons": "an error in a change of 1.63 eV, against a bar of 0.50 and 1.60 for predicting no change"}}, "known_limit": "Against 12 measured cases on GaN and SiC, ten of this method's conduction edges were within about 0.8 eV, as often high as low. MgO's was about 3 eV too low, and that of an oxide of Al and Ti 1.5 eV too high. So a change in the barrier for electrons between insulators was no better than predicting none. Where our DFT code holds a lanthanide's 4f shell in the core, it uses pslibrary's PAW files with an added f projector. That projector was set by agreement with VASP, so a repeat in VASP isn't wholly independent.", "caveats": ["The learned potential treated Tm as Lu. DFT has Tm with its 4f shell in the core, so the edges leave out any 4f levels.", "By our own rule, a cell is partly crystallised if its cations' strongest Bragg peak is over half a perfect crystal's. Glassy ones have 0.15 to 0.4 of it, and some lie between.", "The hybrid's gaps of these glasses can miss those of real films by about 2 eV either way. Silica's is 9.9 eV against a measured 8.9 (Afanas'ev and Stesmans, 2000), and MgO's barriers on GaN are 2.3 eV for holes and 0.1 for electrons, against a measured 1.2 and 2.8 (Supardan and colleagues, 2019)."], "percent_of_stacks_with_a_gap": 100.0, "channel_gap_ev": 3.154, "values": {"electron_barrier_ev": 1.391, "hole_barrier_ev": 1.053, "insulator_gap_ev": 5.598, "density_g_cm3": 8.023, "optical_permittivity": 3.973}, "standard_errors_of_sampling": {"electron_barrier_ev": 0.157, "hole_barrier_ev": 0.145, "insulator_gap_ev": 0.099, "density_g_cm3": 0.049, "optical_permittivity": 0.025}, "partly_crystallised_but_counted_with_the_rest": {"stacks": "0 of 10", "cells_of_the_glass": "0 of 6"}, "definitions": "The barrier for holes is the channel's valence edge less the insulator's, and that for electrons is the insulator's conduction edge less the channel's. By our own rule, the glass's valence edge passes over one filled level for every 20 anions, which in oxides usually puts it 0.2 to 0.7 eV under the highest, and with nitrogen can put it further. Its conduction edge passes over up to as many empty levels that are spread over fewer than ten atoms.", "run_times": ["r²SCAN and HSE06 on the channel's crystal in our DFT code (4 atoms): 11 s on 16 vCPUs (Intel Xeon).", "melt, quench and vibrations of the glass with PET-MAD, 6 runs (104 atoms): 790 to 1,657 s each on 4 vCPUs (AMD EPYC, Intel Xeon).", "r²SCAN relaxation of the glass in our DFT code, 6 runs (104 atoms): 150 to 540 s each on 16 vCPUs (AMD EPYC, Intel Xeon).", "levels of the glass in our DFT code, once with HSE06 and twice with dielectric-dependent PBE0, 6 runs (104 atoms): 313 to 542 s each on 16 vCPUs (AMD EPYC, Intel Xeon).", "melt and quench of the insulator on the channel with PET-MAD, 10 runs (281 atoms): 773 to 3,051 s each on 16 vCPUs (AMD EPYC, Intel Xeon).", "r²SCAN relaxation of the stack in our DFT code, 10 runs (371 atoms): 393 to 1,721 s each on 16 vCPUs (AMD EPYC, Intel Xeon)."]}